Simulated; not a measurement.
{"formula": "YSc4Hf", "space_group": "Amm2", "property": "magnetic moments under pressure", "method": {"name": "r²SCAN, from cells of slightly less and more volume with the shape and atoms relaxed, at 0 K", "program": "dft", "known_error": "In our tests of r²SCAN on three strongly magnetic metals, the net moment's fall with pressure was within 12% of the measured one in two of them, but three times too small in YFe₂, and in 29 crystals whose d ln m/d ln V was 1 or more, another meta-GGA found no magnetic order in half, and typically differed by a factor of two in the rest."}, "notes": ["The values leave out spin–orbit coupling."], "caution": "The crystal's structure or ground state is in some doubt; see the notes after the results.", "values": {"log_moment_slope_with_log_volume": 1.17, "hydrostatic_bulk_modulus_GPa": 58.1}, "structure": {"cell": {"a": 5.267, "b": 3.321, "c": 17.529}, "sites": [["Y", "2a", 0, 0, 0], ["Sc", "2a", 0, 0, 0.3271], ["Sc", "2a", 0, 0, 0.671], ["Sc", "2b", 0.5, 0, 0.5653], ["Sc", "2b", 0.5, 0, 0.8828], ["Hf", "2b", 0.5, 0, 0.2224]], "relaxed_in": "r²SCAN", "starting_structure": "a calculated one from the Alexandria database"}, "ground_state": {"method": "r²SCAN", "program": "dft", "energy_above_hull_meV_per_atom": 64, "magnetic_order": "ferromagnetic", "kind_of_order_is_decided_in_this_method": false}, "notes_on_the_results": {"notes": ["With 2% less and more volume (steps of 0.02 in ln V), and the shape and atoms relaxed, in the same magnetic order, the pressure changes by +1.20 and −1.12 GPa, which is a bulk modulus of 58.1 GPa. Each 1% of volume changes a by 0.36%, b by 0.31% and c by 0.33%.", "The integral of the spin density's size, which is 0.33 μB per atom, changes by −2.48% when squeezed and by +2.20% when stretched, so d ln m/d ln V is 1.17. The net moment changes by −0.046 and +0.040 μB per formula unit.", "The remaining notes are on the crystal's structure and ground state.", "The magnetic order is undecided, since the lowest states are too close to rank with confidence. DFT often gives a metal weak moments that the real one lacks, so this one's may not be real."]}, "run_times": {"this_property": ["r²SCAN relaxation in a fixed cell, 8 runs (6 atoms, 560 k-points, spin-polarised): from 31 s (1 step) to 82 s (4 steps) on 16 vCPUs (AMD EPYC), summing to 6.9 min."]}}